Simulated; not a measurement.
{"formula": "NH4TlCl3", "space_group": "P1", "property": "relaxed structure and formation energy", "method": {"name": "r²SCAN+rVV10", "program": "our DFT code", "known_error": "On molecular and organic crystals with hydrogen in our tests, none with a Hubbard U, it put 14 formation energies 0.1 eV per atom below their measured enthalpies, and made volumes 5% too small, on average. Its competing phases and elements may have used any of our builds. Put on one zero, their energies agreed within 0.13 meV per atom in nine of ten, but about one magnetic run in fifty ended in another state."}, "notes": ["The values with spin–orbit coupling rest on a further run, with no atom moved. All the others leave it out. In our tests on six compounds, our DFT code and VASP differed by 0.01 eV per atom on average in the coupling's effect on the formation energy.", "The hull is built from a list of measured and predicted phases of these elements, in the same method. Most of those were relaxed by a learned potential and then loosely by DFT, which in a few left the potential's cell as it was.", "Without spin–orbit coupling, which lowers free atoms of Tl, Pb, Bi and Po, the cohesive energy is too high.", "The formation energy leaves out zero-point energy, which matters with so much hydrogen, and in our tests those of compounds rich in N–H bonds lay 0.06 to 0.19 eV per atom below their measured enthalpies.", "A label such as Tl1 counts that element's sites, in the structure's order.", "The formation energy is relative to hcp Tl, N₂ molecules, H₂ molecules and Cl₂ molecules.", "Our list of phases has no other structure of this formula, so none was compared.", "The gap in r²SCAN+rVV10 is typically 20 to 30% too narrow, by our tests."], "caution": "Some of these results are doubtful; see the notes after them.", "structure": {"cell": {"a": 7.238, "b": 7.727, "c": 11.496, "alpha": 96.75, "beta": 84.6, "gamma": 93.4}, "sites": [["Tl", "1a", 0, 0, 0], ["Tl", "1a", -0.0074, 0.51, 0.992], ["Tl", "1a", 0.5462, 0.5275, 0.5081], ["Tl", "1a", 0.6353, -0.0234, 0.3732], ["N", "1a", 0.0628, 0.5863, 0.3436], ["N", "1a", 0.0962, 0.1458, 0.6557], ["N", "1a", 0.4933, 0.1912, 0.1484], ["N", "1a", 0.521, 0.8578, 0.8077], ["H", "1a", 0.006, 0.1388, 0.7301], ["H", "1a", 0.1346, 0.4792, 0.355], ["H", "1a", 0.1344, 0.6595, 0.2836], ["H", "1a", 0.0452, 0.6614, 0.4233], ["H", "1a", 0.1445, 0.0248, 0.6262], ["H", "1a", 0.0265, 0.1904, 0.5922], ["H", "1a", 0.206, 0.2325, 0.6741], ["H", "1a", 0.473, 0.9811, 0.8272], ["H", "1a", 0.4427, 0.2403, 0.0788], ["H", "1a", 0.4229, 0.2373, 0.2271], ["H", "1a", 0.4725, 0.058, 0.1345], ["H", "1a", 0.4127, 0.7705, 0.7888], ["H", "1a", 0.619, 0.8535, 0.7365], ["H", "1a", 0.5808, 0.8269, 0.88], ["H", "1a", 0.6329, 0.2233, 0.1517], ["H", "1a", 0.9341, 0.5467, 0.3164], ["Cl", "1a", 0.0623, 0.7862, 0.8161], ["Cl", "1a", 0.2096, 0.8362, 0.1255], ["Cl", "1a", 0.323, 0.7932, 0.5246], ["Cl", "1a", 0.2794, 0.2007, 0.9223], ["Cl", "1a", 0.3114, 0.2775, 0.4173], ["Cl", "1a", 0.4296, 0.4579, 0.7107], ["Cl", "1a", 0.6272, 0.571, 0.2897], ["Cl", "1a", 0.7951, 0.7933, 0.561], ["Cl", "1a", 0.7017, 0.815, 0.057], ["Cl", "1a", 0.8119, 0.3141, 0.4998], ["Cl", "1a", 0.7893, 0.1801, 0.883], ["Cl", "1a", 0.9413, 0.2225, 0.1823]], "relaxed_in": "r²SCAN+rVV10", "before_relaxation": {"source": "a calculated one from the Alexandria database", "space_group": "P1", "cell": {"a": 7.527, "b": 7.884, "c": 12.959, "alpha": 97.91, "beta": 90.16, "gamma": 92.75}, "sites": [["Tl", "1a", 0, 0, 0], ["Tl", "1a", 0.0027, 0.4981, 0.9914], ["Tl", "1a", 0.518, 0.6129, 0.4896], ["Tl", "1a", 0.5378, 0.1153, 0.4874], ["N", "1a", 0.0151, 0.6909, 0.3212], ["N", "1a", 0.1401, 0.1306, 0.7122], ["N", "1a", 0.5025, 0.1629, 0.1681], ["N", "1a", 0.513, 0.7535, 0.8228], ["H", "1a", 0.0084, 0.1355, 0.736], ["H", "1a", 0.0278, 0.5603, 0.3133], ["H", "1a", 0.0744, 0.7416, 0.259], ["H", "1a", 0.0796, 0.7426, 0.3908], ["H", "1a", 0.1585, 0.0199, 0.6603], ["H", "1a", 0.1824, 0.238, 0.6791], ["H", "1a", 0.2145, 0.1294, 0.7798], ["H", "1a", 0.3844, 0.7928, 0.837], ["H", "1a", 0.4466, 0.1878, 0.0985], ["H", "1a", 0.4508, 0.2437, 0.2304], ["H", "1a", 0.4671, 0.0369, 0.175], ["H", "1a", 0.5015, 0.6281, 0.7854], ["H", "1a", 0.5773, 0.8243, 0.7705], ["H", "1a", 0.5853, 0.7647, 0.8924], ["H", "1a", 0.6407, 0.1809, 0.166], ["H", "1a", 0.8804, 0.7176, 0.3249], ["Cl", "1a", 0.0856, 0.7799, 0.8394], ["Cl", "1a", 0.2019, 0.8399, 0.1215], ["Cl", "1a", 0.2397, 0.8175, 0.5303], ["Cl", "1a", 0.2882, 0.1951, 0.9532], ["Cl", "1a", 0.3172, 0.3906, 0.3643], ["Cl", "1a", 0.4111, 0.4364, 0.6482], ["Cl", "1a", 0.6008, 0.7803, 0.3299], ["Cl", "1a", 0.7009, 0.8494, 0.6158], ["Cl", "1a", 0.7267, 0.7998, 0.0405], ["Cl", "1a", 0.791, 0.4274, 0.4591], ["Cl", "1a", 0.8091, 0.1579, 0.8732], ["Cl", "1a", 0.9293, 0.2336, 0.1568]]}}, "values": {"formation_energy_eV_per_atom": -0.805, "energy_above_hull_meV_per_atom": 19, "cohesive_energy_eV_per_atom": 3.07, "band_gap_eV": 2.25, "gap_is_direct": false, "least_direct_gap_eV": 2.38, "density_g_per_cm3": 3.44, "volume_Å3_per_atom": 17.63, "magnetic_order": "none", "formation_energy_with_spin_orbit_eV_per_atom": -0.79, "band_gap_with_spin_orbit_eV": 2.25, "least_direct_gap_with_spin_orbit_eV": 2.39, "dimensions_of_bonding": 1, "is_polar": true, "nearest_neighbours_Å": {"N–H": 1.03, "H–Cl": 2.23, "Tl–Cl": 2.51}, "neighbours": {"Tl1 and Tl3": "6 Cl at 2.51 to 2.70 Å [TlCl₆ octahedron, angles 81 to 100°]", "Tl2": "6 Cl at 3.06 to 3.28 Å", "Tl4": "7 Cl at 3.06 to 3.70 Å [1 more Cl at 4.39 Å]", "N1, N2, N3 and N4": "4 H at 1.03 Å", "H1 and H9": "1 N at 1.03 Å, facing 1 Cl at 2.23 to 2.25 Å (N–H···Cl 150 to 167°)", "H2, H3, H4, H5, H6, H7, H8, H10, H11, H12, H13, H14, H15 and H16": "1 N at 1.03 Å, facing 1 Cl at 2.25 to 2.49 Å (N–H···Cl 128 to 172°)", "Cl1, Cl2, Cl3, Cl7, Cl8, Cl9 and Cl10": "1 H at 2.28 to 2.53 Å (bonded to another atom) and 2 Tl (1 at 2.55 to 2.70 and 1 at 3.06 to 3.23 Å) (Tl–Cl–Tl 80 to 101°)", "Cl4 and Cl11": "1 H at 2.23 to 2.25 Å (bonded to another atom) and 2 Tl (1 at 2.63 to 2.67 and 1 at 3.06 to 3.24 Å) (Tl–Cl–Tl 84 to 87°)", "Cl5": "2 H at 2.25 and 2.29 Å (bonded to other atoms) and 2 Tl at 2.68 and 3.36 Å (Tl–Cl–Tl 93°)", "Cl6": "1 H at 2.33 Å (bonded to another atom) and 1 Tl at 2.51 Å", "Cl12": "1 H at 2.29 Å (bonded to another atom) and 3 Tl (1 at 2.57, 1 at 3.28 and 1 at 3.59 Å)"}, "shortest_distances_of_other_pairs_Å": {"Tl–N": 3.49, "Tl–Tl": 3.77}, "lowest_mixture_of_other_formulas": [{"formula": "NH4Cl", "space_group": "P-43m", "share_of_atoms": 0.444, "formation_energy_eV_per_atom": -0.706, "structure_is_from": "the Materials Project"}, {"formula": "NH4TlCl4", "space_group": "I4_1/a", "share_of_atoms": 0.37, "formation_energy_eV_per_atom": -0.803, "structure_is_from": "the Materials Project"}, {"formula": "Tl2Cl3", "space_group": "Pnma", "share_of_atoms": 0.185, "formation_energy_eV_per_atom": -1.147, "structure_is_from": "the Materials Project"}], "energy_above_that_mixture_meV_per_atom": 19}, "notes_on_the_results": {"notes": ["DFT reaches this structure both by itself and after a learned potential has taken the relaxation's first steps. No distortion of lower symmetry was looked for, except any that an order of spins or orbitals brings, so the crystal may be unstable against one.", "The crystal's relaxation moved far from the starting structure.", "Through its 6 to 7 Cl, each Tl shares faces with 1 to 2 Tl, edges with 0 to 2 Tl, and corners with 0 to 2 Tl. That count leaves out N.", "The strongest bonds, judged by their lengths, form chains and separate NH₄ groups, and the shortest contact between those is H–Cl at 2.23 Å. Between atoms other than H it is N–Cl at 3.16 Å.", "No moments survive from a start with parallel spins.", "The band gap is indirect, from the zone-boundary point k = (0.5, −0.5, 0.5) to Γ. The least direct gap lies at Γ. Here k is in the reciprocal axes of the conventional cell."]}, "run_times": {"relaxation_and_ground_state": ["The learned potential PET-MAD, first guess at the structure, which DFT may not use (36 atoms): 22 s on 4 vCPUs (Intel Xeon).", "Our DFT code, r²SCAN+rVV10 single point, 3 runs (36 atoms): from 5 s (12 k-points) to 31 s (18 k-points, spin-polarised) on 16 vCPUs, summing to 67 s.", "Our DFT code, r²SCAN+rVV10 relaxation, 5 runs (36 atoms): from 5 s (12 k-points, 2 steps) to 42 s (12 k-points, 18 steps) on 16 vCPUs, summing to 98 s.", "Our DFT code, r²SCAN+rVV10 single point with band energies, 2 runs (36 atoms, 18 k-points): 21 s (bands at 95 k-points) and 25 s (bands at 15 k-points) on 16 vCPUs.", "Our DFT code, r²SCAN+rVV10+SOC single point with band energies (36 atoms, 12 k-points, bands at 12 k-points): 57 s on 16 vCPUs (Intel Xeon).", "Together these used 73 vCPU-minutes."]}}